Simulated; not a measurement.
{"defect": "Y in place of Al", "place": "2.4 Å from the electrode's outer plane at interface 1", "stack": "amorphous Al₂O₃ between Ru(0001) electrodes", "series": ["Y in place of the oxide's cation, in a stack of amorphous Al₂O₃ between Ru(0001) electrodes, by its depth", "Impurities in place of the oxide's cation at interface 1, in a stack of amorphous Al₂O₃ between Ru(0001) electrodes, by the element", "Y in place of the oxide's cation at the interface, for amorphous Al₂O₃ between electrodes, by the electrode"], "model": "The clean cell has 215 atoms and an area of 95 Å², with sides of 9.8 and 9.8 Å. It repeats the electrode and the oxide with no vacuum, so it's a shorted capacitor with two interfaces, whose outer planes of metal are 18.9 Å apart. The electrode is 5 atomic planes of hcp Ru(0001). It has r²SCAN's lattice. The oxide has its exact formula, with no further oxygen for the electrode. So thin a glass lies partly in layers along the electrodes. The learned potential PET-MAD melted the oxide and cooled it over 19 ps to its bulk's density, with springs that kept the electrode whole and the layers from mixing. r²SCAN took the lowest of 3 such stacks, tried 14 local disturbances on it (none of the last round lowered it by over 0.06 eV), and relaxed its atoms and period. It is one model, and a real interface has many structures. A barrier comes from a straight line through the oxide's inner potentials, extended towards the metal, though in a glass they can bend. ", "method": "Plane-wave PAW DFT, with waves that fade out about a cutoff of 510 eV and end at 561, a shifted 2×2×1 k-mesh and 0.2 eV of Gaussian smearing, extrapolated to none. The meta-GGA r²SCAN relaxed all the atoms. The screened hybrid HSE06, the meta-GGA LAK and the GGA PBEsol are single points on its structures. Each functional's last run had a search for lower electronic states, and a free spin unless a note says otherwise. A hybrid gives the oxide the widest gap of these, and is the least suited to the metal. The learned potential PET-MAD relaxed 11 starts at this site. r²SCAN relaxed 3 of the resulting forms. Before r²SCAN's lowest form was chosen, another learned potential relaxed 64 distortions of the best so far, and r²SCAN relaxed 1 of the new forms that it gave. The lattice is the clean stack's. Every formation energy includes r²SCAN's step to a 4×4×1 mesh, which is −0.02 eV. The oxide's band edges are its bulk's in the same functional, lined up by the potential at its inner atoms. A glass's lie in the tails of its bands. The cell is neutral, so any charge on the defect comes from the electrodes, whose Fermi level sets it. Every value is for this cell's 10.5 × 10¹³ defects per cm², with no correction to a lone defect. Inside the oxide that density favours smaller charges, lowers a positive defect's levels and raises a negative one's. No value has vibrations or temperature.", "known_errors": "Against 10 measured barriers for electrons, in stacks with stoichiometric interfaces, HSE06 was 1.34 eV off on average (42% of their size), mostly too low. That failed our check, as it did no better between like cases than predicting no change. Against 8 measured barriers for electrons, in stacks with oxidised interfaces, HSE06 was 0.80 eV off on average (25% of their size), mostly too low. That failed our check, as it did no better between like cases than predicting no change. A defect's shift of the barrier had the measured sign in 9 of 9 cases in HSE06, as a median over sites, though 7 of those medians were under 0.1 eV. No formation energy or size of a shift was checked. Where this model's barriers differ from a real gate's, a defect inside the oxide can take another charge there, and its energy differs by about its charge times that. In r²SCAN, doubling the cell's area (at one k-point) lowered the formation energies of charged defects inside the oxide by 0.07 to 0.21 eV in HfO₂ (four cases, averaging 3.5% of their mean size) and by 0.4 to 0.5 eV in SiO₂ (three, 23%). It moved two in amorphous Al₂O₃ by −0.1 and +0.7 eV, the second of which had rebuilt the small cell's glass, and two at an interface by up to 0.06 eV. A harder search, from other random starts, agreed within 0.02 eV in 22 of 23 sampled cases, and lowered one O vacancy in a glass by 1.4 eV (23%). Both used only PET-MAD. Further starts from another learned potential lowered 5 of 50 cases by over 0.1 eV, by a median of 0.4 eV (19%) and up to 4.8, and the method says whether this case had those. No search annealed, so a lower form can still be missed, above all in a glass.", "notes": ["With a free spin HSE06 makes a false magnet of this electrode (0.30 μB on its average atom), so its values here have no spin.", "In LAK the spins of far atoms differ from the clean stack's, which adds noise to that energy."], "conventions": "A formation energy exchanges atoms with hcp Y and fcc Al. A solid element has its r²SCAN structure and no spin, and a hybrid's energy for a metal is a doubtful zero. Edges and peaks count from the Fermi level, and the near atoms' places from the defect, with z rising through the oxide from interface 1 to 2. The barrier runs from the Fermi level to the oxide's conduction edge. The bands' shift fades towards a far electrode because the two are shorted. The barrier's shift follows that of the bands back to the nearer interface, and a positive one raises the electrode's effective work function. A peak is one in the density of Kohn–Sham states on the oxide's atoms near the defect, between −5 and +2.8 eV, and isn't a charge transition level. An orbital of both spins that lay wholly on those atoms would count as two states.", "the_site_in_the_clean_stack_in_r²SCAN": [{"atom": "Al153", "bonds_angstrom": ["O 1.76", "O 1.85", "O 1.89", "Ru 2.59", "Ru 2.91"], "bader_charge": 2.27}], "formation_energy_eV": {"HSE06": -0.37, "LAK": -0.04, "r²SCAN": -0.31, "PBEsol": -0.36}, "shift_of_that_barrier_eV": {"HSE06": 0.0, "LAK": -0.04, "r²SCAN": -0.02, "PBEsol": -0.02}, "agreement_of_the_functionals": {"formation_energy": "within 0.05 eV of zero in some, with a spread of 0.33 eV, or 122% of its mean size", "shift_of_the_barrier": "within 0.02 eV of zero in some, with a spread of 0.04 eV"}, "relaxed_structure": {"r²SCAN": {"bonds_angstrom": {"Y216": {"O166": 2.16, "O106": 2.21, "Ru74": 2.85, "Ru73": 2.94, "Ru70": 3.04}}, "largest_move_of_a_host_atom_angstrom": {"within 5 Å": 0.5, "beyond": 0.17}, "near_atoms_angstrom": {"Y216": [0.0, 0.0, 0.0], "O149": [-1.02, 1.72, 0.49], "O166": [1.12, -0.58, 1.75], "O106": [-1.18, 0.93], "Ru74": [-0.89, -1.06, -2.49], "Ru73": [-0.08, 1.58, -2.48], "Ru70": [1.79, -0.38, -2.43], "Al211": [-1.1, -2.85, 0.68], "O128": [0.72, 0.46], "Al126": [0.54, 0.31, 3.17], "Al79": [1.77, -2.17, 1.65], "O97": [0.68, 1.95, 2.53], "Al209": [-0.06, 3.06, 1.24], "Al136": [-2.53, -0.43, 2.25], "O185": [-1.2, -0.09, 3.5], "Al160": [-2.68, 2.45, 0.87], "Ru62": [-2.73, 0.93, -2.39]}}}, "other_minima_without_the_electronic_search": {"r²SCAN": [{"eV_higher": 0.39, "bonded_to": "four O and three Ru"}]}, "electrons": {"HSE06": {"those_edges_as_the_layer_of_defects_shifts_them_eV": {"valence": -2.96, "conduction": 2.48}, "peaks_that_it_adds_in_that_gap": "none found", "bader_electrons_gained_by_the_electrode": 0.07, "bader_charges": {"O149": -1.58, "O166": -1.65, "O106": -1.66, "Ru74": -0.28, "Ru73": -0.12, "Ru70": -0.27}, "their_changes_from_the_clean_stack": {"O149": 0.13, "O166": 0.09, "O106": 0.09, "Ru74": 0.29, "Ru73": -0.08, "Ru70": -0.19}, "shift_of_the_oxide's_bands_eV_by_distance_from_that_interface": {"5 Å": 0.06, "8 Å": -0.04, "10 Å": -0.03, "13 Å": -0.03, "15 Å": -0.03}}, "LAK": {"those_edges_as_the_layer_of_defects_shifts_them_eV": {"valence": -2.4, "conduction": 2.08}, "peaks_that_it_adds_in_that_gap": "none found", "bader_electrons_gained_by_the_electrode": 0.05, "bader_charges": {"O149": -1.58, "O166": -1.66, "O106": -1.67, "Ru74": -0.28, "Ru73": -0.13, "Ru70": -0.27}, "their_changes_from_the_clean_stack": {"O149": 0.14, "O166": 0.09, "O106": 0.09, "Ru74": 0.33, "Ru73": -0.09, "Ru70": -0.2}, "spin_on_the_near_atoms_muB": 0.51, "shift_of_the_oxide's_bands_eV_by_distance_from_that_interface": {"5 Å": 0.04, "8 Å": -0.06, "10 Å": -0.04, "13 Å": -0.04, "15 Å": -0.04}}, "r²SCAN": {"those_edges_as_the_layer_of_defects_shifts_them_eV": {"valence": -2.27, "conduction": 2.1}, "peaks_that_it_adds_in_that_gap": "none found", "bader_electrons_gained_by_the_electrode": 0.05, "bader_charges": {"Y216": 2.02, "O149": -1.57, "O166": -1.65, "O106": -1.66, "Ru74": -0.28, "Ru73": -0.12, "Ru70": -0.27}, "their_changes_from_the_clean_stack": {"O149": 0.14, "O166": 0.09, "O106": 0.09, "Ru74": 0.3, "Ru73": -0.08, "Ru70": -0.19}, "spin_on_the_near_atoms_muB": 0.0, "shift_of_the_oxide's_bands_eV_by_distance_from_that_interface": {"5 Å": 0.05, "8 Å": -0.05, "10 Å": -0.03, "13 Å": -0.04, "15 Å": -0.04}}, "PBEsol": {"oxide_edges_nearest_the_defect_in_the_clean_stack_eV": {"valence": -2.0}, "those_edges_as_the_layer_of_defects_shifts_them_eV": {"valence": -1.95, "conduction": 1.67}, "peaks_that_it_adds_in_that_gap": "none found", "bader_electrons_gained_by_the_electrode": 0.07, "bader_charges": {"Y216": 1.93, "O149": -1.53, "O166": -1.61, "Ru74": -0.27, "Ru73": -0.12, "Ru70": -0.25}, "their_changes_from_the_clean_stack": {"O149": 0.15, "O166": 0.1, "O106": 0.1, "Ru74": 0.24, "Ru73": -0.07, "Ru70": -0.17}, "spin_on_the_near_atoms_muB": 0.0, "shift_of_the_oxide's_bands_eV_by_distance_from_that_interface": {"5 Å": 0.05, "8 Å": -0.05, "10 Å": -0.03, "13 Å": -0.04, "15 Å": -0.04}}}, "run_times": ["search of the defect's forms with the learned potential PET-MAD (215 atoms): 228 s on 16 vCPUs (AMD EPYC).", "relaxation with r²SCAN, 5 runs (215 atoms): 51 to 412 s each on 16 vCPUs (AMD EPYC, AMD EPYC 9755, Intel Xeon).", "single point with r²SCAN, 4 runs (215 atoms): 232 to 894 s each on 16 vCPUs (AMD EPYC, Intel Xeon).", "relaxations with a learned potential, and not DFT (215 atoms): 13 s on one shared H100.", "single point with HSE06 (215 atoms): 897 s on one H200.", "single point with HSE06 (215 atoms): 46 s on one H100.", "single point with HSE06 (215 atoms): 1,524 s on 32 vCPUs (AMD EPYC).", "single point with LAK, 2 runs (215 atoms): 1,353 to 7,171 s each on 16 vCPUs (AMD EPYC, Intel Xeon).", "single point with PBEsol, 2 runs (215 atoms): 260 to 555 s each on 16 vCPUs (AMD EPYC, Intel Xeon)."]}